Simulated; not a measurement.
{"formula": "CrCo5Ga4", "space_group": "P4/mmm", "property": "electric field gradients and quadrupole couplings", "method": {"name": "r²SCAN", "program": "dft", "known_error": "In our tests on 74 crystals, none a known magnet or with a U, 83 quadrupole couplings lay typically 10% from the measured ones, but small ones can be far off, and in four salts with nearly degenerate d orbitals Fe's Mössbauer splittings were mostly 1.6 to 3 times too large."}, "notes": ["The gradients are for atoms at rest. Vzz is the tensor's principal value of largest size. A coupling is the size of eQVzz/h, for the isotope's tabulated quadrupole moment Q (Stone, IAEA, INDC(NDS)-0833, 2021). A site's number counts its element's sites in the structure's order.", "The gradients are those of the magnetic state, whose order, uneven filling of the orbitals or slight distortion can give a site a gradient or an asymmetry that the structure's symmetry forbids. Where it makes a site's atoms differ, the largest is given. An NQR line leaves out the hyperfine field of that order, which would split it.", "The remaining notes are on the crystal's structure and ground state.", "r²SCAN puts the magnetic metals Cr, Fe and Co too low in energy beside many of their compounds, so one that has been made can seem unstable, most of all where that element is among its competing phases.", "r²SCAN can give a metal moments that are too large, or that the real one lacks, and can choose the wrong order."], "caution": "Some of these results are doubtful; see the notes after them.", "structure": {"cell": {"a": 2.849, "c": 14.284}, "sites": [["Cr", "1a", 0, 0, 0], ["Co", "1d", 0.5, 0.5, 0.5], ["Co", "2h", 0.5, 0.5, 0.0983], ["Co", "2h", 0.5, 0.5, 0.3012], ["Ga", "2g", 0, 0, 0.1975], ["Ga", "2g", 0, 0, 0.4005]], "relaxed_in": "r²SCAN", "starting_structure": "a calculated one from the Alexandria database"}, "values": {"sites": {"Cr": {"Vzz_1e21_V_per_m2": -1.46, "asymmetry": 0.0, "isotope": "53Cr", "quadrupole_coupling_size_MHz": 5.29, "highest_NQR_line_MHz": 2.64}, "Co1": {"Vzz_1e21_V_per_m2": -0.55, "asymmetry": 0.0, "isotope": "59Co", "quadrupole_coupling_size_MHz": 5.62, "highest_NQR_line_MHz": 1.2}, "Co2": {"Vzz_1e21_V_per_m2": 0.17, "asymmetry": 0.0, "isotope": "59Co", "quadrupole_coupling_size_MHz": 1.71, "highest_NQR_line_MHz": 0.366}, "Co3": {"Vzz_1e21_V_per_m2": -1.73, "asymmetry": 0.0, "isotope": "59Co", "quadrupole_coupling_size_MHz": 17.6, "highest_NQR_line_MHz": 3.76}, "Ga1": {"Vzz_1e21_V_per_m2": -2.01, "asymmetry": 0.0, "Vzz_axis": "along c", "isotope": "69Ga", "quadrupole_coupling_size_MHz": 8.3, "highest_NQR_line_MHz": 4.15}, "Ga2": {"Vzz_1e21_V_per_m2": 0.32, "asymmetry": 0.0, "Vzz_axis": "along c", "isotope": "69Ga", "quadrupole_coupling_size_MHz": 1.31, "highest_NQR_line_MHz": 0.654}}}, "ground_state": {"method": "r²SCAN", "program": "dft", "energy_above_hull_meV_per_atom": 30, "magnetic_order": "ferromagnetic", "kind_of_order_is_decided_in_this_method": false}, "notes_on_the_results": {"notes": ["By Löwdin's projections, Ga1's p orbital along the axis of Vzz holds 0.90 electrons, and the two across it 0.82 each on average; Ga2's p orbital along the axis of Vzz holds 0.81 electrons, and the two across it 0.81 each on average. These counts move charge from anions to cations, so they compare only between sites with like neighbours, and to about 0.03 electron. In our tests an imbalance of under 0.2 electron followed the gradient poorly.", "At Cr, Co1, Co2 and Co3, a coarser mesh of k-points may change the gradient by up to a quarter, or by 0.04 × 10²¹ V/m² where it is small.", "The remaining notes are on the crystal's structure and ground state.", "The magnetic order is undecided, since the lowest states are too close to rank with confidence."]}, "run_times": {"this_property": ["r²SCAN single point with electric field gradients, 2 runs (10 atoms, spin-polarised): 56 s (1,536 k-points) and 2.3 min (3,200 k-points) on 16 vCPUs (AMD EPYC).", "r²SCAN single point (10 atoms, 800 k-points, spin-polarised): 3.2 min on 4 vCPUs (AMD EPYC).", "Together these used 64 vCPU-minutes."]}}